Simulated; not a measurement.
{"formula": "Ag4GaSn", "space_group": "Imma", "property": "optical response and colour of a metal", "method": {"name": "r²SCAN", "program": "dft", "known_error": "In our tests on 21 metals, its reflectance near 633 nm missed the measured one by 4 percentage points in the median, but by 19 to 28 in copper, TiN and AuAl₂, and in an earlier test by 38 in VN."}, "notes": ["The spectrum is that of independent particles, without local fields or spin–orbit coupling. The free electrons' damping isn't calculated, but taken as 0.1 eV. The transitions between bands are smeared by 0.1 eV, and their lifetimes, which would smooth peaks and dips, are left out.", "A reflectance is a flat surface's at normal incidence, and the colour is that of its mirror reflection in daylight. They and ε are means over polarisations. The film is free-standing and has that mean ε, and the sunlight is AM1.5G. The sphere is far smaller than the wavelength, and a value for a range is a mean over photon energy. The dip is the lowest clear local minimum from 390 to 750 nm, and its place is only rough.", "r²SCAN puts the filled d bands of Ag too high, so any transitions from them begin too low, in a true metal by some tenths of an eV.", "The lowest plasmon is taken as the first energy at which ε₁ rises through zero with an ε₂ under 2, or under 5 if that zero is sharp. The strongest peak of energy loss can lie far higher. Over 8 eV ε₁ often grazes zero, so the plasmon can be many eV wide, and another zero could have counted. Its energy hasn't been tested against measurement.", "The remaining notes are on the crystal's structure and ground state.", "r²SCAN puts grey tin, the reference for Sn, about 0.1 eV per atom too far below white tin, the metal (against the real difference in Mehl et al., arXiv:2010.07168). So a metal's formation energy can be about 0.1 eV too high for each Sn atom, as our fit to measured intermetallics also finds, with a wide scatter. That changes its energy above the hull only where elemental Sn is a competing phase."], "values": {"unscreened_plasma_energy_of_free_electrons_eV": 5.45, "least_unscreened_plasma_energy_over_polarisations_eV": 4.55, "polarisation_of_plasmon_and_onset": "along a", "lowest_plasmon_eV": 10.44, "interband_onset_eV": null, "reflectance_percent": {"450 nm": 69, "550 nm": 64, "633 nm": 66, "650 nm": 67}, "permittivity_at_633_nm": {"ε1": -10, "ε2": 20}, "dip_in_reflectance": {"wavelength_nm": 520, "reflectance_percent": 64}, "interband_ε2": {"0.5 eV": 119, "0.75 eV": 62, "1 eV": 46, "1.25 eV": 31, "1.5 eV": 21, "2 eV": 19, "3 eV": 11, "5 eV": 3.6}, "plasmonic_quality_−ε1/ε2_at_633_nm": 0.52, "colour_CIELAB": {"L*": 84, "a*": 2, "b*": -3, "C*": 4}, "sunlight_absorbed_by_an_opaque_piece_percent": 27, "daylight_through_a_10_nm_film_percent": 21, "width_of_hyperbolic_range_eV": 0.0, "absorption_of_a_small_sphere_in_water_um2_per_um3": {"400 to 700 nm": 13, "700 to 1350 nm": 3.6}, "mean_interband_ε2_from_800_to_2500_nm": 50}, "structure": {"cell": {"a": 4.717, "b": 17.423, "c": 5.474}, "sites": [["Ag", "8h", 0, 0.0801, 0.4171], ["Ag", "8h", 0, 0.1554, 0.9084], ["Ga", "4a", 0, 0, 0], ["Sn", "4e", 0, 0.25, 0.454]], "relaxed_in": "r²SCAN", "starting_structure": "a calculated one from the Alexandria database"}, "ground_state": {"method": "r²SCAN", "program": "dft", "energy_above_hull_meV_per_atom": 63, "magnetic_order": "none"}, "notes_on_the_results": {"notes": ["The free electrons' plasma energy is 5.45 eV (6.7 along a, 4.5 along b and 4.9 along c). The plasmon is given for light polarised along a, where the crystal conducts best. With the transitions between bands, the lowest plasmon lies at 10.44 eV, where that polarisation's ε₁ rises through zero and ε₂, with the free electrons' part, is 1.4.", "For light polarised along a, the ε₂ of the transitions between bands is already over 1 at 0.3 eV, the lowest energy that is looked at, so no onset is given. A clear window, in which it stays under 1 just above the plasmon, is looked for only where the plasmon lies under 5 eV.", "At 633 nm, by axis, ε is −13 + 15i along a, −4.9 + 21i along b and −13 + 24i along c. Depending on the polarisation, it reflects 70% along a, 59% along b and 68% along c, a contrast of 11 points.", "The absorption of a small sphere of it in water has no strong, clear peak between 0.5 and 5 eV, but rises to 147 μm² per μm³ by 5 eV. The sphere's plasmon needs ε₁ near −3.5 and a small ε₂."]}, "run_times": {"this_property": ["r²SCAN single point with independent-particle optics (12 atoms, 288 k-points, 144-point k-mesh for the optics, 171 bands, k·p interpolation between the k-points): 85 s on 4 vCPUs (AMD EPYC)."]}}